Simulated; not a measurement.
{"formula": "La4PTe3", "space_group": "I4/mmm", "property": "relaxed structure and formation energy", "method": {"name": "r²SCAN+rVV10", "program": "dft"}, "notes": ["A learned potential took the relaxation's first steps, and DFT finished it. No distortion of lower symmetry was looked for, except any that an order of spins or orbitals brings, so the crystal may be unstable against one.", "The values with spin–orbit coupling rest on a further run, with no atom moved. All the others leave it out.", "The hull is built from a list of measured and predicted phases of these elements, in the same method. Most of those were relaxed by a learned potential and then loosely by DFT, which in a few left the potential's cell as it was.", "The states at the Fermi level are averaged over about 0.1 eV.", "A label such as La1 counts that element's sites, in the structure's order.", "The formation energy is relative to double hcp La, black P (measured enthalpies usually start from red P or else from white P, which lies higher) and trigonal Te."], "values": {"formation_energy_eV_per_atom": -1.831, "energy_above_hull_meV_per_atom": 50, "cohesive_energy_eV_per_atom": 5.33, "band_gap_eV": 0.0, "states_at_fermi_level_per_eV_per_atom": 0.5, "unenhanced_sommerfeld_coefficient_mJ_per_K2_per_mol_of_atoms": 1.17, "density_g_per_cm3": 6.23, "volume_Å3_per_atom": 32.29, "magnetic_order": "none", "formation_energy_with_spin_orbit_eV_per_atom": -1.827, "band_gap_with_spin_orbit_eV": 0.0, "states_at_fermi_level_with_spin_orbit_per_eV_per_atom": 0.5, "dimensions_of_bonding": 3, "is_polar": false, "nearest_neighbours_Å": {"La–P": 2.92, "La–Te": 3.18}, "neighbours": {"La1": "2 P at 3.18 Å and 4 Te (2 at 3.18 and 2 at 3.19 Å) [LaP₂Te₄ octahedron]", "La2": "1 P at 2.92 Å and 5 Te (4 at 3.19 and 1 at 3.46 Å) [LaPTe₅ octahedron, angles 85 to 95°]", "P": "6 La (2 at 2.92 and 4 at 3.18 Å)", "Te1": "6 La (4 at 3.18 and 2 at 3.46 Å)", "Te2": "6 La at 3.19 Å"}, "lowest_mixture_of_other_formulas": [{"formula": "La6PTe5", "space_group": "C2/m", "share_of_atoms": 0.75, "formation_energy_eV_per_atom": -1.871, "structure_is_from": "Alexandria"}, {"formula": "La2PTe", "space_group": "R-3m", "share_of_atoms": 0.25, "formation_energy_eV_per_atom": -1.913, "structure_is_from": "Alexandria"}], "energy_above_that_mixture_meV_per_atom": 50}, "structure": {"cell": {"a": 6.365, "c": 12.75}, "sites": [["La", "4c", 0, 0.5, 0], ["La", "4e", 0, 0, 0.2287], ["P", "2a", 0, 0, 0], ["Te", "2b", 0, 0, 0.5], ["Te", "4d", 0, 0.5, 0.25]], "relaxed_in": "r²SCAN+rVV10", "before_relaxation": {"source": "a calculated one, made by putting other elements into a structure from the Materials Project or the Crystallography Open Database and relaxing it with the learned potential PET-OMat", "space_group": "I4/mmm", "cell": {"a": 6.384, "c": 12.782}, "sites": [["La", "4c", 0, 0.5, 0], ["La", "4e", 0, 0, 0.2284], ["P", "2a", 0, 0, 0], ["Te", "2b", 0, 0, 0.5], ["Te", "4d", 0, 0.5, 0.25]]}}, "notes_on_the_results": {"notes": ["Through its 2 P and 4 Te, La1 shares edges with 12 La, and corners with 6 La (La–Te/P–La 180°). Through its 1 P and 5 Te, La2 shares edges with 12 La, and corners with 6 La (La–P/Te–La 170 to 180°).", "Another structure of this formula, one from Alexandria in space group Cmmm, lies 44 meV per atom below the crystal. That structure has a formation energy of −1.875 eV per atom and 32.2 Å³ per atom, and is listed with 8 atoms in its primitive cell. On its own mesh of k-points, that structure's gap is zero in r²SCAN+rVV10.", "No lower state came from starting with parallel spins."], "on_the_method": {"known_error": "On compounds with a large volume per atom in our tests, it missed measured formation enthalpies by 0.06 eV per atom and volumes by 1.7% on average. Its competing phases and elements may have used any of our builds. Put on one zero, their energies agreed within 0.13 meV per atom in nine of ten, but about one magnetic run in fifty ended in another state."}}, "run_times": {"relaxation_and_ground_state": ["The learned potential PET-MAD, first guess at the structure, which DFT may not use (8 atoms): 24 s on 4 vCPUs (AMD EPYC).", "r²SCAN+rVV10 single point, 5 runs (8 atoms): from 9 s (147 k-points, light settings) to 17 s (392 k-points) on 4 vCPUs (AMD EPYC), summing to 64 s.", "r²SCAN+rVV10 relaxation (8 atoms, 147 k-points, 5 steps): 8 s on 16 vCPUs (AMD EPYC).", "r²SCAN+rVV10 single point with band energies (8 atoms, 200 k-points, bands at 99 k-points): 12 s on 16 vCPUs (AMD EPYC).", "r²SCAN+rVV10 single point with density of states (8 atoms, 75 k-points, 600-point k-mesh for the density of states): 11 s on 4 vCPUs (AMD EPYC).", "r²SCAN+rVV10+SOC single point with density of states (8 atoms, 75 k-points, 600-point k-mesh for the density of states): 20 s on 16 vCPUs (AMD EPYC).", "Together these used 17 vCPU-minutes."]}}